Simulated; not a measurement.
{"material": "amorphous La₀.₉Tm₀.₁O₁.₅ on AlGaAs₂", "family": "amorphous insulators on silicon, germanium and other cubic channels", "design": {"channel": "AlGaAs2", "host": "La", "guest": "Tm", "share": 0.1, "nitrogen": 0}, "what": "one periodic stack of amorphous La₀.₉Tm₀.₁O₁.₅ and AlGaAs₂(001), with two interfaces", "formula": "Al24Ga24La43Tm5As40O84", "method": "A stack is periodic, with two abrupt interfaces on AlGaAs₂(001), and has no native oxide, interlayer, hydrogen or fixed charge. Both of the channel's faces end in Al and Ga. The insulator has just enough extra anions to take the electrons of the faces' cut bonds. The channel is an unstrained, ordered cell of eight atoms, and not a random alloy. The insulator was melted and quenched between the faces by the learned potential PET-MAD, with every mass set to 25 u, under restraints that keep the channel whole, its back bonds free of anions, the anions apart and the film unpolarised. Then r²SCAN relaxed it for up to about eight steps at one k-point, with the channel's inner planes held, and lined up the two sides by the potentials at their atoms. The insulator's edges are medians over 6 cells of the glass alone, which PET-MAD quenched and r²SCAN relaxed. They are from PBE0 with 1/ε∞ of exact exchange, in one snapshot of PET-MAD's zero-point and 300 K vibrations. The channel's edges are HSE06's at r²SCAN's lattice, with the valence edge raised as spin–orbit coupling raises r²SCAN's. The code is our DFT code, but for the channel's lattice and spin–orbit shift and the glass's ε∞, which are VASP's.", "check_against_measurements": {"summary": "This method failed its check, against internal photoemission from one group on 12 channels and photoemission from seven groups on silicon. Between channels, a change in the insulator's conduction edge over the channel's valence edge was 0.68 eV off (root mean square), where 0.5 was allowed and predicting no change gives 0.70. A change of insulator was 0.69 eV off for electrons, against 0.64, and 0.87 for holes, against 0.92. Without silica, both were about twice as far off as predicting no change. Against internal photoemission, the conduction edges of insulators other than silica lay 0.5 eV too low on silicon, on average, and 0.5 eV too high on germanium. Barriers for holes were 0.7 eV too high on average, and Al₂O₃'s and HfO₂'s on silicon 0.9 to 2.3 eV too high. Nine of the alloy channels weren't compared, SiGe among them. The channel's gap, which the barrier for electrons subtracts, is unchecked, as are the density, the permittivity and the bonds.", "properties": {}}, "known_limit": "Where our DFT code holds a lanthanide's 4f shell in the core, it uses pslibrary's PAW files with an added f projector. That projector was set by agreement with VASP, so a repeat in VASP isn't wholly independent.", "caveats": ["The potential feels no long-range field, and it sets where the ions near the interface end up, and so the interface's dipole. Melting eight pairs again in r²SCAN moved their mean barriers by up to 0.7 eV, and the standard errors leave that out.", "A stack has a gap if r²SCAN gives it over 0.3 eV at its one k-point. The others are averaged in, and the mean is unsound if they are the majority.", "The learned potential treated Tm as Lu. DFT has Tm with its 4f shell in the core, so the edges leave out any 4f levels.", "By our own rule, a cell is partly crystallised if its cations' strongest Bragg peak is over half a perfect crystal's. Glassy ones have 0.15 to 0.4 of it, and some lie between.", "The hybrid's gaps of these glasses can miss those of real films by about 2 eV either way. Silica's is 9.9 eV against a measured 8.9 (Afanas'ev and Stesmans, 2000)."], "this_stack": {"electron_barrier_ev": 1.088, "hole_barrier_ev": 2.256, "r2scan_gap_at_one_k_point_ev": 2.099}, "mean_of_all_stacks": {"electron_barrier_ev": 1.108, "hole_barrier_ev": 2.237, "percent_with_a_gap": 100.0}, "partly_crystallised": false, "strongest_bragg_peak_of_the_cations": 0.332, "mean_atom_of_the_channel_faces": {"bonds_to_insulator_anions": 2.0, "bonds_to_insulator_cations": 0.0, "bonds_along_the_face": 0.0, "share_with_under_four_bonds": 0.0}, "largest_force_left_ev_angstrom": 0.095, "quench_ps": 13.8, "structure_from_learned_potential": {"lattice_angstrom": [[11.347, 0.0, 0.0], [0.0, 11.347, 0.0], [0.0, 0.0, 33.456]], "sites_fractional": [["Al", 0.9766, 0.9875, 0.4254], ["Ga", 0.2781, 0.2739, 0.4236], ["Al", 0.0202, 0.5097, 0.4279], ["Ga", 0.2387, 0.7069, 0.4315], ["Al", 0.5167, 0.0155, 0.426], ["Ga", 0.718, 0.2337, 0.4228], ["Al", 0.4822, 0.485, 0.4283], ["Ga", 0.7622, 0.7724, 0.4238], ["As", 0.1287, 0.3766, 0.3831], ["As", 0.3796, 0.1262, 0.3827], ["As", 0.1293, 0.8692, 0.3889], ["As", 0.3774, 0.6223, 0.3837], ["As", 0.6165, 0.3782, 0.3815], ["As", 0.8727, 0.1305, 0.3834], ["As", 0.6228, 0.8775, 0.3819], ["As", 0.8771, 0.6239, 0.3852], ["Al", 0.0013, 0.2521, 0.3402], ["Ga", 0.2491, 0.9982, 0.3419], ["Al", 0.0029, 0.7507, 0.3416], ["Ga", 0.251, 0.5004, 0.3393], ["Al", 0.4991, 0.25, 0.3384], ["Ga", 0.7508, 0.0015, 0.3393], ["Al", 0.4995, 0.7502, 0.3399], ["Ga", 0.7505, 0.5012, 0.3404], ["As", 0.1246, 0.125, 0.2968], ["As", 0.3754, 0.375, 0.2968], ["As", 0.1246, 0.625, 0.2968], ["As", 0.3754, 0.875, 0.2968], ["As", 0.6246, 0.125, 0.2968], ["As", 0.8754, 0.375, 0.2968], ["As", 0.6246, 0.625, 0.2968], ["As", 0.8754, 0.875, 0.2968], ["Al", 0.0, 0.0, 0.2544], ["Ga", 0.25, 0.25, 0.2544], ["Al", 0.0, 0.5, 0.2544], ["Ga", 0.25, 0.75, 0.2544], ["Al", 0.5, 0.0, 0.2544], ["Ga", 0.75, 0.25, 0.2544], ["Al", 0.5, 0.5, 0.2544], ["Ga", 0.75, 0.75, 0.2544], ["As", 0.1246, 0.375, 0.212], ["As", 0.3754, 0.125, 0.212], ["As", 0.1246, 0.875, 0.212], ["As", 0.3754, 0.625, 0.212], ["As", 0.6246, 0.375, 0.212], ["As", 0.8754, 0.125, 0.212], ["As", 0.6246, 0.875, 0.212], ["As", 0.8754, 0.625, 0.212], ["Al", 0.0, 0.25, 0.1696], ["Ga", 0.25, 0.0, 0.1696], ["Al", 0.0, 0.75, 0.1696], ["Ga", 0.25, 0.5, 0.1696], ["Al", 0.5, 0.25, 0.1696], ["Ga", 0.75, 0.0, 0.1696], ["Al", 0.5, 0.75, 0.1696], ["Ga", 0.75, 0.5, 0.1696], ["As", 0.1246, 0.125, 0.1272], ["As", 0.3754, 0.375, 0.1272], ["As", 0.1246, 0.625, 0.1272], ["As", 0.3754, 0.875, 0.1272], ["As", 0.6246, 0.125, 0.1272], ["As", 0.8754, 0.375, 0.1272], ["As", 0.6246, 0.625, 0.1272], ["As", 0.8754, 0.875, 0.1272], ["Al", 0.0044, 0.9997, 0.0853], ["Ga", 0.252, 0.2487, 0.0863], ["Al", 0.9998, 0.5023, 0.0843], ["Ga", 0.2525, 0.75, 0.0824], ["Al", 0.5053, 0.9961, 0.0844], ["Ga", 0.7502, 0.2509, 0.0827], ["Al", 0.5042, 0.4967, 0.0823], ["Ga", 0.7573, 0.7468, 0.0836], ["As", 0.115, 0.3624, 0.0447], ["As", 0.3945, 0.1395, 0.0441], ["As", 0.1374, 0.8918, 0.0407], ["As", 0.3741, 0.6168, 0.0377], ["As", 0.64, 0.3833, 0.0357], ["As", 0.8841, 0.1254, 0.0421], ["As", 0.6304, 0.8704, 0.0399], ["As", 0.9009, 0.6422, 0.0385], ["Al", 0.0133, 0.232, 0.995], ["Ga", 0.245, 0.051, 0.003], ["Al", 0.0132, 0.7915, 0.9914], ["Ga", 0.2561, 0.4579, 0.0035], ["Al", 0.4904, 0.2766, 0.9946], ["Ga", 0.7893, 0.9763, 0.0024], ["Al", 0.5292, 0.7207, 0.9971], ["Ga", 0.7633, 0.5353, 0.9975], ["O", 0.1103, 0.6164, 0.4505], ["O", 0.8336, 0.7231, 0.8767], ["La", 0.9845, 0.7702, 0.493], ["La", 0.7481, 0.0112, 0.5043], ["Tm", 0.1761, 0.4734, 0.8377], ["O", 0.2417, 0.5524, 0.7179], ["O", 0.1707, 0.7883, 0.8074], ["O", 0.6904, 0.9462, 0.7866], ["La", 0.7588, 0.6753, 0.7688], ["O", 0.5775, 0.599, 0.7978], ["O", 0.1774, 0.3285, 0.7913], ["O", 0.9979, 0.9335, 0.873], ["La", 0.529, 0.9382, 0.7431], ["O", 0.7907, 0.477, 0.7525], ["La", 0.7629, 0.5075, 0.4878], ["O", 0.0374, 0.0439, 0.4682], ["O", 0.9267, 0.3859, 0.6161], ["O", 0.1228, 0.865, 0.7119], ["Tm", 0.0074, 0.5184, 0.5776], ["O", 0.1797, 0.4732, 0.9529], ["O", 0.286, 0.3713, 0.6503], ["O", 0.108, 0.6002, 0.8824], ["O", 0.1124, 0.3906, 0.5402], ["O", 0.3065, 0.71, 0.4821], ["O", 0.4548, 0.7908, 0.959], ["La", 0.5217, 0.4961, 0.5901], ["O", 0.3817, 0.7901, 0.7563], ["La", 0.167, 0.9442, 0.9151], ["O", 0.9243, 0.7926, 0.7885], ["O", 0.5318, 0.9615, 0.6659], ["O", 0.7698, 0.3215, 0.6836], ["La", 0.3789, 0.7508, 0.8293], ["O", 0.8275, 0.5052, 0.9462], ["O", 0.6061, 0.9598, 0.8862], ["O", 0.8788, 0.8854, 0.5382], ["O", 0.3183, 0.0416, 0.9521], ["O", 0.7549, 0.8613, 0.637], ["O", 0.547, 0.21, 0.9519], ["La", 0.0304, 0.2473, 0.4938], ["La", 0.8316, 0.5156, 0.6668], ["O", 0.6148, 0.1656, 0.6247], ["La", 0.8855, 0.9972, 0.7668], ["O", 0.9158, 0.67, 0.7101], ["O", 0.3612, 0.1147, 0.6187], ["La", 0.2649, 0.5828, 0.6501], ["O", 0.6161, 0.1388, 0.5389], ["Tm", 0.0085, 0.7399, 0.8455], ["O", 0.0542, 0.3527, 0.8757], ["La", 0.5367, 0.2919, 0.5003], ["O", 0.9344, 0.6489, 0.6212], ["La", 0.4684, 0.1964, 0.6731], ["Tm", 0.0111, 0.4722, 0.9229], ["O", 0.5514, 0.5276, 0.4724], ["La", 0.4989, 0.4518, 0.8434], ["O", 0.8539, 0.1051, 0.6198], ["La", 0.0957, 0.6778, 0.7514], ["O", 0.8773, 0.1506, 0.5342], ["O", 0.2874, 0.8155, 0.8874], ["La", 0.2446, 0.3399, 0.7215], ["La", 0.3197, 0.1947, 0.8203], ["O", 0.2266, 0.2115, 0.4707], ["O", 0.0286, 0.5544, 0.8029], ["La", 0.009, 0.018, 0.5745], ["O", 0.4634, 0.3634, 0.7285], ["La", 0.2212, 0.954, 0.7667], ["La", 0.6354, 0.0889, 0.8334], ["La", 0.6655, 0.3044, 0.7448], ["O", 0.8286, 0.2033, 0.7881], ["La", 0.5059, 0.7622, 0.4981], ["O", 0.185, 0.5845, 0.5809], ["O", 0.7278, 0.3083, 0.4718], ["La", 0.2546, 0.7828, 0.5708], ["La", 0.7801, 0.7434, 0.5775], ["O", 0.6287, 0.8705, 0.5459], ["La", 0.2478, 0.2692, 0.9256], ["O", 0.4628, 0.6178, 0.8854], ["O", 0.1026, 0.8765, 0.6179], ["O", 0.3113, 0.1025, 0.7138], ["O", 0.1288, 0.144, 0.9774], ["O", 0.5209, 0.2515, 0.8175], ["La", 0.2309, 0.2581, 0.5907], ["O", 0.9034, 0.6138, 0.5343], ["O", 0.6207, 0.1213, 0.7166], ["La", 0.5122, 0.0135, 0.5828], ["O", 0.6396, 0.6302, 0.9772], ["O", 0.869, 0.8881, 0.4439], ["La", 0.245, 0.9757, 0.6576], ["O", 0.3189, 0.3561, 0.8672], ["O", 0.4484, 0.9393, 0.4639], ["O", 0.0707, 0.0736, 0.7918], ["O", 0.1234, 0.8688, 0.5261], ["O", 0.38, 0.3838, 0.4484], ["O", 0.3942, 0.3704, 0.5492], ["La", 0.6806, 0.6089, 0.9065], ["La", 0.8129, 0.9219, 0.9044], ["La", 0.0013, 0.1548, 0.8517], ["O", 0.199, 0.1267, 0.876], ["O", 0.0378, 0.3569, 0.7138], ["O", 0.3451, 0.793, 0.6347], ["O", 0.4564, 0.5785, 0.662], ["La", 0.2451, 0.0087, 0.4912], ["O", 0.1122, 0.1338, 0.6324], ["La", 0.9565, 0.2185, 0.6676], ["O", 0.7213, 0.7205, 0.4745], ["La", 0.2956, 0.6605, 0.9298], ["Tm", 0.7172, 0.0385, 0.6619], ["O", 0.6126, 0.737, 0.7208], ["La", 0.5568, 0.7585, 0.6541], ["La", 0.9565, 0.3736, 0.7751], ["O", 0.9483, 0.4311, 0.4645], ["O", 0.6588, 0.4126, 0.5461], ["O", 0.8058, 0.1316, 0.8785], ["O", 0.429, 0.6339, 0.5531], ["La", 0.7438, 0.2667, 0.9304], ["O", 0.7271, 0.0421, 0.9566], ["O", 0.1172, 0.7658, 0.9542], ["La", 0.4485, 0.5912, 0.7414], ["O", 0.6776, 0.6029, 0.6192], ["O", 0.1502, 0.1277, 0.543], ["O", 0.328, 0.5604, 0.8095], ["La", 0.2757, 0.5059, 0.5157], ["O", 0.4097, 0.0103, 0.8011], ["La", 0.7614, 0.25, 0.5819], ["La", 0.9529, 0.8253, 0.6658], ["O", 0.3697, 0.9274, 0.5435], ["O", 0.877, 0.0171, 0.6991], ["O", 0.9514, 0.2978, 0.9533], ["O", 0.8945, 0.8763, 0.9736], ["O", 0.6194, 0.1154, 0.446], ["O", 0.6604, 0.4148, 0.8891], ["La", 0.5194, 0.991, 0.9473], ["O", 0.3668, 0.3567, 0.98]]}, "structure_after_r2scan": {"lattice_angstrom": [[11.347, 0.0, 0.0], [0.0, 11.347, 0.0], [0.0, 0.0, 33.456]], "sites_fractional": [["Al", 0.9692, 0.9795, 0.4228], ["Ga", 0.2707, 0.2676, 0.4244], ["Al", 0.0061, 0.5001, 0.4254], ["Ga", 0.2231, 0.6984, 0.4314], ["Al", 0.5058, 0.0045, 0.4242], ["Ga", 0.7069, 0.2231, 0.4228], ["Al", 0.4739, 0.4807, 0.4267], ["Ga", 0.7555, 0.766, 0.422], ["As", 0.125, 0.3716, 0.3824], ["As", 0.3732, 0.1233, 0.3821], ["As", 0.124, 0.8634, 0.3874], ["As", 0.3685, 0.6203, 0.3835], ["As", 0.6131, 0.3739, 0.3813], ["As", 0.8656, 0.1274, 0.383], ["As", 0.6187, 0.8728, 0.3802], ["As", 0.8712, 0.621, 0.3829], ["Al", 0.9974, 0.2483, 0.3402], ["Ga", 0.2454, 0.9945, 0.3415], ["Al", 0.9993, 0.747, 0.3407], ["Ga", 0.2474, 0.4969, 0.3391], ["Al", 0.4956, 0.2467, 0.3385], ["Ga", 0.7475, 0.9986, 0.3389], ["Al", 0.4944, 0.7455, 0.3396], ["Ga", 0.7463, 0.4969, 0.3398], ["As", 0.1246, 0.125, 0.2968], ["As", 0.3754, 0.375, 0.2968], ["As", 0.1246, 0.625, 0.2968], ["As", 0.3754, 0.875, 0.2968], ["As", 0.6246, 0.125, 0.2968], ["As", 0.8754, 0.375, 0.2968], ["As", 0.6246, 0.625, 0.2968], ["As", 0.8754, 0.875, 0.2968], ["Al", 0.0, 0.0, 0.2544], ["Ga", 0.25, 0.25, 0.2544], ["Al", 0.0, 0.5, 0.2544], ["Ga", 0.25, 0.75, 0.2544], ["Al", 0.5, 0.0, 0.2544], ["Ga", 0.75, 0.25, 0.2544], ["Al", 0.5, 0.5, 0.2544], ["Ga", 0.75, 0.75, 0.2544], ["As", 0.1246, 0.375, 0.212], ["As", 0.3754, 0.125, 0.212], ["As", 0.1246, 0.875, 0.212], ["As", 0.3754, 0.625, 0.212], ["As", 0.6246, 0.375, 0.212], ["As", 0.8754, 0.125, 0.212], ["As", 0.6246, 0.875, 0.212], ["As", 0.8754, 0.625, 0.212], ["Al", 0.0, 0.25, 0.1696], ["Ga", 0.25, 0.0, 0.1696], ["Al", 0.0, 0.75, 0.1696], ["Ga", 0.25, 0.5, 0.1696], ["Al", 0.5, 0.25, 0.1696], ["Ga", 0.75, 0.0, 0.1696], ["Al", 0.5, 0.75, 0.1696], ["Ga", 0.75, 0.5, 0.1696], ["As", 0.1246, 0.125, 0.1272], ["As", 0.3754, 0.375, 0.1272], ["As", 0.1246, 0.625, 0.1272], ["As", 0.3754, 0.875, 0.1272], ["As", 0.6246, 0.125, 0.1272], ["As", 0.8754, 0.375, 0.1272], ["As", 0.6246, 0.625, 0.1272], ["As", 0.8754, 0.875, 0.1272], ["Al", 0.0033, 0.0002, 0.0853], ["Ga", 0.2502, 0.2504, 0.0864], ["Al", 0.9982, 0.5031, 0.0842], ["Ga", 0.2503, 0.7513, 0.0826], ["Al", 0.5024, 0.9984, 0.0844], ["Ga", 0.7465, 0.2531, 0.0834], ["Al", 0.5007, 0.4987, 0.0823], ["Ga", 0.755, 0.7474, 0.0842], ["As", 0.1115, 0.3618, 0.0451], ["As", 0.3897, 0.1409, 0.0438], ["As", 0.1341, 0.8907, 0.0408], ["As", 0.3678, 0.6169, 0.0384], ["As", 0.6324, 0.3826, 0.0365], ["As", 0.8782, 0.126, 0.0443], ["As", 0.6257, 0.8694, 0.0418], ["As", 0.8945, 0.6407, 0.0388], ["Al", 0.0048, 0.2314, 0.997], ["Ga", 0.2375, 0.0529, 0.0035], ["Al", 0.0036, 0.789, 0.9931], ["Ga", 0.2479, 0.4605, 0.0027], ["Al", 0.4791, 0.2808, 0.9941], ["Ga", 0.7819, 0.9778, 0.0049], ["Al", 0.5213, 0.724, 0.999], ["Ga", 0.7522, 0.5347, 0.9984], ["O", 0.0951, 0.6059, 0.4489], ["O", 0.8104, 0.7299, 0.8815], ["La", 0.9607, 0.7503, 0.4918], ["La", 0.7259, 0.9877, 0.5031], ["Tm", 0.1513, 0.462, 0.8361], ["O", 0.2109, 0.5341, 0.7166], ["O", 0.137, 0.7833, 0.8063], ["O", 0.6535, 0.9499, 0.7887], ["La", 0.7396, 0.6464, 0.764], ["O", 0.5687, 0.5434, 0.7888], ["O", 0.1543, 0.3068, 0.7919], ["O", 0.9802, 0.9324, 0.8736], ["La", 0.4966, 0.9294, 0.7442], ["O", 0.7758, 0.4522, 0.7426], ["La", 0.745, 0.4942, 0.4862], ["O", 0.0354, 0.043, 0.4631], ["O", 0.9069, 0.3607, 0.6129], ["O", 0.0972, 0.8452, 0.7082], ["Tm", 0.9873, 0.4986, 0.5764], ["O", 0.1703, 0.4832, 0.9528], ["O", 0.2659, 0.3549, 0.6479], ["O", 0.0732, 0.5959, 0.8777], ["O", 0.0923, 0.3741, 0.5375], ["O", 0.2873, 0.6951, 0.4822], ["O", 0.448, 0.7923, 0.9602], ["La", 0.4972, 0.4756, 0.5898], ["O", 0.3497, 0.7755, 0.7543], ["La", 0.1462, 0.9441, 0.9189], ["O", 0.8895, 0.7765, 0.7899], ["O", 0.5047, 0.945, 0.6656], ["O", 0.7473, 0.2914, 0.6789], ["La", 0.3346, 0.7565, 0.8272], ["O", 0.811, 0.5013, 0.947], ["O", 0.5972, 0.973, 0.8887], ["O", 0.8568, 0.8639, 0.5379], ["O", 0.3059, 0.0414, 0.9523], ["O", 0.7266, 0.8424, 0.6358], ["O", 0.5411, 0.2153, 0.9526], ["La", 0.0125, 0.2332, 0.492], ["La", 0.8126, 0.4869, 0.6656], ["O", 0.5903, 0.1478, 0.6227], ["La", 0.8465, 0.9801, 0.7661], ["O", 0.8931, 0.6543, 0.7092], ["O", 0.3374, 0.0946, 0.6156], ["La", 0.2422, 0.5664, 0.649], ["O", 0.5933, 0.116, 0.5373], ["Tm", 0.9806, 0.7461, 0.8471], ["O", 0.0499, 0.3475, 0.8811], ["La", 0.5183, 0.2715, 0.5001], ["O", 0.9134, 0.6249, 0.6207], ["La", 0.4414, 0.178, 0.6706], ["Tm", 0.9989, 0.4806, 0.9241], ["O", 0.5411, 0.5355, 0.4691], ["La", 0.4787, 0.4467, 0.8438], ["O", 0.8294, 0.0799, 0.617], ["La", 0.0718, 0.6623, 0.7509], ["O", 0.8568, 0.1303, 0.5308], ["O", 0.262, 0.8151, 0.8886], ["La", 0.2215, 0.3226, 0.7197], ["La", 0.3044, 0.1821, 0.8203], ["O", 0.2225, 0.2095, 0.4722], ["O", 0.0049, 0.5223, 0.7968], ["La", 0.989, 0.9983, 0.5718], ["O", 0.4333, 0.3388, 0.7252], ["La", 0.1809, 0.9521, 0.762], ["La", 0.636, 0.103, 0.8348], ["La", 0.6326, 0.2937, 0.7434], ["O", 0.7881, 0.1886, 0.7892], ["La", 0.4881, 0.744, 0.4956], ["O", 0.166, 0.5652, 0.5791], ["O", 0.71, 0.2964, 0.4719], ["La", 0.2346, 0.7624, 0.5664], ["La", 0.7558, 0.7216, 0.5774], ["O", 0.6068, 0.846, 0.5446], ["La", 0.2237, 0.2726, 0.9242], ["O", 0.4494, 0.6178, 0.885], ["O", 0.0806, 0.8527, 0.6152], ["O", 0.2816, 0.0819, 0.7117], ["O", 0.1159, 0.1396, 0.9785], ["O", 0.5008, 0.2432, 0.8153], ["La", 0.208, 0.24, 0.589], ["O", 0.8806, 0.5928, 0.5336], ["O", 0.5924, 0.1077, 0.7156], ["La", 0.4906, 0.9898, 0.5823], ["O", 0.6299, 0.6318, 0.9793], ["O", 0.8624, 0.882, 0.4423], ["La", 0.2239, 0.9515, 0.654], ["O", 0.3018, 0.3491, 0.8662], ["O", 0.4358, 0.9245, 0.4607], ["O", 0.0269, 0.0661, 0.7884], ["O", 0.1016, 0.8548, 0.5221], ["O", 0.3749, 0.3785, 0.4476], ["O", 0.3725, 0.3489, 0.5479], ["La", 0.6624, 0.6084, 0.9078], ["La", 0.7969, 0.9265, 0.9078], ["La", 0.9896, 0.1492, 0.851], ["O", 0.1802, 0.1197, 0.8768], ["O", 0.0154, 0.3294, 0.7102], ["O", 0.3282, 0.7759, 0.6296], ["O", 0.4299, 0.5658, 0.6657], ["La", 0.2301, 0.9976, 0.4897], ["O", 0.0896, 0.1102, 0.6294], ["La", 0.9341, 0.1907, 0.6651], ["O", 0.7198, 0.7144, 0.4729], ["La", 0.293, 0.6646, 0.9311], ["Tm", 0.6906, 0.0229, 0.6612], ["O", 0.587, 0.7281, 0.723], ["La", 0.535, 0.7411, 0.6552], ["La", 0.9337, 0.3471, 0.7708], ["O", 0.9293, 0.4202, 0.4603], ["O", 0.6335, 0.3942, 0.5449], ["O", 0.8028, 0.1374, 0.8816], ["O", 0.4117, 0.6125, 0.5509], ["La", 0.7367, 0.2741, 0.9321], ["O", 0.7159, 0.0448, 0.9604], ["O", 0.1028, 0.7588, 0.9551], ["La", 0.4186, 0.5795, 0.7415], ["O", 0.6533, 0.5808, 0.6198], ["O", 0.1299, 0.1126, 0.5405], ["O", 0.3045, 0.556, 0.809], ["La", 0.2576, 0.4836, 0.5136], ["O", 0.3569, 0.9884, 0.7999], ["La", 0.7404, 0.2292, 0.5807], ["La", 0.9288, 0.8062, 0.6636], ["O", 0.3496, 0.9118, 0.541], ["O", 0.8503, 0.9977, 0.6982], ["O", 0.9425, 0.3032, 0.9569], ["O", 0.8893, 0.881, 0.9761], ["O", 0.6095, 0.1025, 0.4446], ["O", 0.6462, 0.4145, 0.8882], ["La", 0.5082, 0.9983, 0.9483], ["O", 0.3559, 0.3594, 0.9787]]}, "definitions": "The barrier for holes is the channel's valence edge less the insulator's, and that for electrons is the insulator's conduction edge less the channel's. By our own rule, the glass's valence edge passes over one filled level for every 20 anions, which in oxides usually puts it 0.2 to 0.7 eV under the highest, and with nitrogen can put it further. Its conduction edge passes over up to as many empty levels that are spread over fewer than ten atoms.", "run_times": ["r²SCAN and HSE06 on the channel's crystal in our DFT code (8 atoms): 41 s on 16 vCPUs (AMD EPYC).", "melt, quench and vibrations of the glass with PET-MAD, 6 runs (95 atoms): 990 to 1,668 s each on 4 vCPUs (AMD EPYC, Intel Xeon).", "r²SCAN relaxation of the glass in our DFT code, 6 runs (95 atoms): 172 to 1,456 s each on 16 vCPUs (AMD EPYC, Intel Xeon).", "levels of the glass in our DFT code, once with HSE06 and twice with dielectric-dependent PBE0, 6 runs (95 atoms): 275 to 495 s each on 16 vCPUs (AMD EPYC, Intel Xeon).", "melt and quench of the insulator on the channel with PET-MAD, 10 runs (220 atoms): 492 to 1,166 s each on 16 vCPUs (AMD EPYC, Intel Xeon).", "r²SCAN relaxation of the stack in our DFT code, 10 runs (220 atoms): 289 to 1,068 s each on 16 vCPUs (AMD EPYC, Intel Xeon)."]}